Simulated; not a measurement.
{"formula": "V6SiC4", "space_group": "Cmcm", "property": "electron–phonon coupling and superconductivity", "method": {"name": "An attempt at harmonic phonons and their coupling to the electrons by linear response in PBEsol, without spin–orbit coupling, and then at the isotropic Eliashberg equations, with an assumed μ* of 0.13, the conventional value (arXiv:cond-mat/9604124), which we take at the phonons' root mean square energy", "program": "dft", "known_error": "In our tests on 33 superconductors, which were without spin–orbit coupling, it missed the measured transition temperatures by a factor of about two on average, and 19 values of λ that are inferred from experiment by a factor of 1.4. Those runs had passed the checks that this one failed."}, "notes": ["Spin fluctuations are left out, and if they are strong here they would lower the transition, or remove it.", "In our test, V and two compounds of Ni got three to five times their measured transitions, and other crystals that are rich in V, Cr or Ni may too.", "It's in PBEsol since the DFT code's linear response in r²SCAN, as we've set it up, could have outlasted the time that we give a run."], "caution": "Some of these results are doubtful; see the notes after them.", "values": {"electron_phonon_coupling_lambda": null, "superconducting_temperature_K": null}, "structure": {"cell": {"a": 2.99, "b": 9.808, "c": 15.241}, "sites": [["V", "4a", 0, 0, 0], ["V", "4c", 0, 0.1413, 0.25], ["V", "8f", 0, 0.2786, 0.5804], ["V", "8f", 0, 0.4607, 0.1513], ["Si", "4c", 0, 0.8339, 0.25], ["C", "8f", 0, 0.0894, 0.1231], ["C", "8f", 0, 0.3613, 0.0402]], "relaxed_in": "r²SCAN", "starting_structure": "a calculated one from the Alexandria database"}, "ground_state": {"method": "r²SCAN", "program": "dft", "energy_above_hull_meV_per_atom": 43, "magnetic_order": "none"}, "notes_on_the_results": {"notes": ["No value is given. Its Fermi surface has features that are too fine for the mesh. No larger mesh was tried, by our limits on a calculation's memory and time.", "The run's numbers follow all the same. They may be far off.", "The DFT code relaxed the crystal again in PBEsol, where its volume is 1.9% smaller. Linear response gave its harmonic phonons and their coupling to the electrons, on a mesh that stands for a supercell 13 Å wide. The electrons' smearing of 0.4 eV, with which the phonons were calculated, can hide a weak charge-density wave. For the sums over the Fermi surface, the phonons and their coupling were interpolated onto a much denser mesh.", "Coupling: λ = 0.55, with 0.59 states per eV per atom at PBEsol's Fermi level. The density of states is averaged over much less than 0.1 eV, and a mean over that range differs from it. The phonons that couple have a logarithmic mean of 36.1 meV and a root mean square of 47.8 meV, so λ⟨ω²⟩ = 1253 meV². That product goes inversely as the mass of the atoms that move, so it weighs light atoms most, and compares the strength of scattering only between crystals of like masses. The highest phonon is 91.9 meV.", "Phonons under 33.0 meV give half of λ. By wavevector, the 38% of the zone that couples most strongly gives half. The three lowest of the 66 branches give 12%. By the atoms that move, V gives 0.35, Si gives 0.04 and C gives 0.16.", "Transition: the isotropic Eliashberg equations give 4.0 K with an assumed repulsion of μ* = 0.13 at the phonons' root mean square energy, 6.4 K with 0.10 and 2.3 K with 0.16. McMillan's formula gives 4.7 K, and Allen and Dynes's 4.8 K.", "The anisotropic equations, which let the gap vary over the Fermi surface as it can in a clean crystal, and follow the density of states away from the Fermi level, give 5.2 K. At a quarter of that temperature, the middle 90% of the states at the Fermi level have gaps of 0.53 to 1.02 meV, a spread of 67% of their mean.", "The coupling makes the electrons 1 + λ = 1.55 times as heavy, and with that their heat capacity over the temperature is γ = 23.81 mJ/(mol K²) per formula unit. The bands alone give a plasma energy of E = 2.8 eV and a Fermi speed of v = 0.23 × 10⁶ m/s, in the mean over directions. Without defects, the London penetration depth is then ħc√(1 + λ)/E = 87 nm. Mitrović's fit gives a superconducting gap of Δ = 0.614 meV for the isotropic transition, and so a coherence length of ħv/(πΔ(1 + λ)) = 49.9 nm.", "With an eighth of the points on the mesh for the Fermi surface, λ comes out 2% lower, and the transition 0.3 K lower. The density of states on the mesh for the Fermi surface is 16% above the converged one, so λ is probably about as much too high. The figure that is given for the states at the Fermi level is the converged one, and not the mesh's. The phonons' own mesh wasn't refined. At q = (0, 0, 0.5), q = (0, 1, 0.5) and q = (0.5, 0.5, 0.5) in the reciprocal axes of the cell that is given, where a distortion would double the primitive cell, the phonons are merely interpolated, so an instability there could be missed."]}, "run_times": {"this_property": ["PBEsol single point (22 atoms, 48 k-points): 8 s on 4 vCPUs (Intel Xeon).", "PBEsol single point (22 atoms, 480 k-points): 19 s on 16 vCPUs (Intel Xeon).", "PBEsol relaxation (22 atoms, 216 k-points, 5 steps): 10 s on 16 vCPUs (AMD EPYC).", "PBEsol DFPT electron–phonon coupling with its ground state, Boltzmann resistivity and Eliashberg equations (22 atoms, 324 k-points, 12-point q-mesh, 6,144-point fine k- and q-mesh): 3.3 h on 60 vCPUs (Intel Xeon).", "Together these used 197 vCPU-hours."]}}